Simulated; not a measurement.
{"formula": "Ag3In(AsO4)2", "space_group": "C2/m", "property": "Seebeck coefficient against doping and temperature", "of": {"carriers": "electrons"}, "method": {"name": "Boltzmann equation at a constant relaxation time, on r²SCAN's bands with spin–orbit coupling", "program": "The DFT code and BoltzTraP2 26.3.1", "known_error": "In our tests on 18 doped crystals with gaps under 1 eV in r²SCAN, it missed 76 measured coefficients by 24 μV/K in the median, and nine in ten by under 100."}, "notes": ["BoltzTraP2 interpolated the bands from 200 k-points that symmetry leaves distinct, and misses further points near the edges by about 1 meV.", "Each mass is that of one parabolic band with as many electrons and the same conductivity or Seebeck coefficient. Those are of the electrons alone, and count the undoped crystal's own among them.", "The values without an axis are for grains of all orientations side by side. In so low a symmetry the axes are the conductivity's principal ones, which are found anew at each doping and temperature.", "While one sign of carrier conducts, the coefficient depends on how the relaxation time changes with energy, and not on its length. The second set of values has scattering in proportion to the density of states, which in doped crystals missed measurements by more, nearly always falling short, and sometimes had the wrong sign.", "The highest power factor is sought among the dopings of 10¹⁷ to 10²¹ per cm³ that give the coefficient the carriers' own sign, and leave the Fermi level within 0.5 eV of the gap.", "Doping only moves the Fermi level in the static crystal's bands, which is crude at 10²¹ per cm³. Phonon drag and polarons are left out, and whether the crystal can be so doped or so heated isn't calculated.", "The remaining notes are on the crystal's structure and ground state.", "r²SCAN puts Cu's and Ag's filled d levels too high, so such a compound's gap is typically 0.8 to 1.5 eV too narrow, and can close."], "caution": "Some of these results are doubtful; see the notes after them.", "values": {"net_doping_per_cm3": [1e+18, 1e+19, 1e+20, 1e+21], "seebeck_coefficient_microvolt_per_K": {"300 K": [-343, -160, -44, null], "600 K": [-433, -241, -85, null], "900 K": [-415, -290, -120, null]}, "seebeck_coefficient_with_scattering_by_density_of_states_microvolt_per_K": {"300 K": [-295, -121, -26, null], "600 K": [-384, -195, -54, null], "900 K": [-383, -242, -80, null]}, "seebeck_coefficient_by_axis_microvolt_per_K": {"best conducting": {"300 K": [-343, -160, -44, null], "600 K": [-432, -240, -84, null], "900 K": [-416, -289, -119, null]}, "second": {"300 K": [-344, -160, -45, null], "600 K": [-433, -241, -86, null], "900 K": [-415, -291, -121, null]}, "third": {"300 K": [-344, -160, -45, null], "600 K": [-433, -241, -86, null], "900 K": [-414, -291, -121, null]}}, "conductivity_over_relaxation_time_1e18_per_ohm_m_s": {"300 K": [0.089, 0.88, 8.2, null], "600 K": [0.087, 0.86, 8.1, null], "900 K": [0.16, 0.85, 7.9, null]}, "conductivity_over_relaxation_time_by_axis_1e18_per_ohm_m_s": {"best conducting": {"300 K": [0.1, 0.98, 9.0, null], "600 K": [0.096, 0.95, 8.9, null], "900 K": [0.17, 0.93, 8.7, null]}, "second": {"300 K": [0.088, 0.88, 8.2, null], "600 K": [0.086, 0.85, 8.1, null], "900 K": [0.16, 0.84, 7.9, null]}, "third": {"300 K": [0.08, 0.79, 7.4, null], "600 K": [0.078, 0.77, 7.3, null], "900 K": [0.14, 0.77, 7.2, null]}}, "undoped_seebeck_coefficient_microvolt_per_K": {"600 K": -615, "900 K": -426}, "undoped_seebeck_coefficient_with_scattering_by_density_of_states_microvolt_per_K": {"600 K": -638, "900 K": -416}, "undoped_seebeck_coefficient_by_axis_microvolt_per_K": {"best conducting": {"600 K": -608, "900 K": -424}, "second": {"600 K": -628, "900 K": -430}, "third": {"600 K": -611, "900 K": -423}}, "undoped_conductivity_over_relaxation_time_1e18_per_ohm_m_s": {"600 K": 0.0046, "900 K": 0.11}, "undoped_conductivity_over_relaxation_time_by_axis_1e18_per_ohm_m_s": {"best conducting": {"600 K": 0.0051, "900 K": 0.12}, "second": {"600 K": 0.0046, "900 K": 0.11}, "third": {"600 K": 0.0042, "900 K": 0.099}}, "undoped_carriers_of_each_sign_per_cm3": {"600 K": 5.1e+16, "900 K": 1.3e+18}, "fermi_level_above_the_conduction_band_bottom_eV": {"300 K": [-0.04, 0.04, 0.24, null], "600 K": [-0.13, 0.0, 0.23, null], "900 K": [-0.2, -0.05, 0.21, null]}, "conductivity_mass_in_electron_masses": {"300 K": [0.32, 0.32, 0.34, null], "600 K": [0.33, 0.33, 0.35, null], "900 K": [0.34, 0.34, 0.36, null]}, "seebeck_mass_in_electron_masses": {"300 K": [0.31, 0.31, 0.32, null], "600 K": [0.31, 0.31, 0.32, null], "900 K": [0.32, 0.32, 0.32, null]}, "highest_power_factor_over_relaxation_time_1e10_W_per_m_K2_s": {"300 K": 2.3, "600 K": 6.4, "900 K": 12}, "doping_at_that_power_factor_per_cm3": {"300 K": 2e+19, "600 K": 4e+19, "900 K": 8e+19}, "seebeck_coefficient_at_that_power_factor_microvolt_per_K": {"300 K": -131, "600 K": -133, "900 K": -135}, "gap_of_these_bands_eV": 0.81}, "structure": {"cell": {"a": 9.048, "b": 5.743, "c": 7.259, "beta": 92.7}, "sites": [["Ag", "2a", 0, 0, 0], ["Ag", "4i", 0.3215, 0, 0.8123], ["In", "2c", 0, 0, 0.5], ["As", "4i", 0.3443, 0, 0.2963], ["O", "4i", 0.2388, 0, 0.4816], ["O", "4i", 0.2386, 0, 0.1002], ["O", "8j", 0.0391, 0.2657, 0.7072]], "relaxed_in": "r²SCAN", "starting_structure": "a calculated one, made by putting other elements into a structure from the Materials Project or the Crystallography Open Database and relaxing it with the learned potential PET-OMat"}, "ground_state": {"method": "r²SCAN", "program": "dft", "energy_above_hull_meV_per_atom": 10, "magnetic_order": "none"}, "notes_on_the_results": {"notes": ["The undoped crystal's own electrons and holes change the coefficient by 10 μV/K or more up to 10¹⁸ per cm³ at 900 K, and the second set's often at heavier doping and lower temperature too. Those values hang on the gap, and on giving electrons and holes the same relaxation time. r²SCAN usually makes a gap too narrow. HSE06 gives these bands a gap of 2.00 eV.", "The bands have a gap of 0.81 eV, against a gap of 0.84 eV without spin–orbit coupling.", "Within 0.3 eV of their bottom, the conduction bands have minima at Γ (one valley).", "The undoped values hang on the gap, and the coefficient above all on the assumption that electrons and holes have the same relaxation time. At 600 K they hold only for a perfect crystal, since a real one's defects can outnumber so few carriers. At 300 K the gap is too wide for the sums to give them.", "A null Seebeck coefficient at one doping is where the Fermi level would lie over 0.5 eV beyond the gap, which wasn't calculated."]}, "run_times": {"this_property": ["r²SCAN+SOC single point with band energies, 3 runs (14 atoms, 100 k-points): from 17 s (bands at 40 k-points) to 41 s (bands at 142 k-points) on 16 vCPUs (AMD EPYC), summing to 87 s.", "BoltzTraP2, band interpolation and Boltzmann transport (14 atoms, 8 bands, 200 irreducible k-points): 4 s on 4 vCPUs (Intel Xeon).", "BoltzTraP2, band interpolation and search for valleys (14 atoms, 8 bands, 200 irreducible k-points): 2 s on 4 vCPUs (Intel Xeon).", "Together these used 24 vCPU-minutes."]}}